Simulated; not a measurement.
{"formula": "ZrTiCoIr", "space_group": "F-43m", "property": "optical response and colour of a metal", "method": {"name": "r²SCAN", "program": "dft", "known_error": "In our tests on 21 metals, its reflectance near 633 nm missed the measured one by 4 percentage points in the median, but by 19 to 28 in copper, TiN and AuAl₂, and in an earlier test by 38 in VN."}, "notes": ["The spectrum is that of independent particles, without local fields or spin–orbit coupling. The free electrons' damping isn't calculated, but taken as 0.1 eV. The transitions between bands are smeared by 0.1 eV, and their lifetimes, which would smooth peaks and dips, are left out.", "A reflectance is a flat surface's at normal incidence, and the colour is that of its mirror reflection in daylight. They and ε are means over polarisations. The film is free-standing and has that mean ε, and the sunlight is AM1.5G. The sphere is far smaller than the wavelength, and a value for a range is a mean over photon energy. The dip is the lowest clear local minimum from 390 to 750 nm, and its place is only rough.", "These are the figures of the magnetic order that is given, and can change much with that order. The plasma energy and colour can be far off if the moments are false.", "The lowest plasmon is taken as the first energy at which ε₁ rises through zero with an ε₂ under 2, or under 5 if that zero is sharp. The strongest peak of energy loss can lie far higher. Over 8 eV ε₁ often grazes zero, so the plasmon can be many eV wide, and another zero could have counted. Its energy hasn't been tested against measurement.", "The remaining notes are on the crystal's structure and ground state.", "r²SCAN puts the magnetic metals Cr, Fe and Co too low in energy beside many of their compounds, so one that has been made can seem unstable, most of all where that element is among its competing phases.", "r²SCAN can give a metal moments that are too large, or that the real one lacks, and can choose the wrong order."], "structure": {"cell": {"a": 6.329}, "sites": [["Zr", "4a", 0, 0, 0], ["Ti", "4b", 0.5, 0.5, 0.5], ["Co", "4c", 0.25, 0.25, 0.25], ["Ir", "4d", 0.75, 0.75, 0.75]], "relaxed_in": "r²SCAN", "starting_structure": "a calculated one from the Alexandria database"}, "values": {"unscreened_plasma_energy_of_free_electrons_eV": 3.83, "lowest_plasmon_eV": 14.94, "interband_onset_eV": null, "reflectance_percent": {"450 nm": 49, "550 nm": 48, "633 nm": 43, "650 nm": 42}, "permittivity_at_633_nm": {"ε1": 11, "ε2": 14}, "dip_in_reflectance": {"wavelength_nm": 670, "reflectance_percent": 42}, "interband_ε2": {"0.5 eV": 53, "0.75 eV": 31, "1 eV": 32, "1.25 eV": 26, "1.5 eV": 17, "2 eV": 15, "3 eV": 21, "5 eV": 14}, "colour_CIELAB": {"L*": 74, "a*": -2, "b*": -2, "C*": 3}, "sunlight_absorbed_by_an_opaque_piece_percent": 48, "daylight_through_a_10_nm_film_percent": 24, "absorption_of_a_small_sphere_in_water_um2_per_um3": {"400 to 700 nm": 9.7, "700 to 1350 nm": 6.3}, "mean_interband_ε2_from_800_to_2500_nm": 30}, "ground_state": {"method": "r²SCAN", "program": "dft", "energy_above_hull_meV_per_atom": 48, "magnetic_order": "ferromagnetic"}, "notes_on_the_results": {"notes": ["The mean ε₁ first rises through zero at 0.87 eV, but with an ε₂ of 31 that is too damped to count as a plasmon. The lowest zero that is sharp, or has little loss, is the plasmon at 14.94 eV.", "Up to 8 eV, the mean ε₂ of the transitions between bands has local peaks of 21 at 3.0 eV and 20 at 4.6 eV. It is already over 1 at 0.3 eV, the lowest energy that is looked at, so no onset is given. A clear window, in which it stays under 1 just above the plasmon, is looked for only where the plasmon lies under 5 eV.", "Between 0.5 and 5 eV, a small sphere of it in water absorbs with its most prominent peak at 1.61 eV, where its cross-section for each volume is 9.5 μm² per μm³ and ε is 3.2 + 15i. By 5 eV that cross-section has risen further, to 40. The sphere's plasmon needs ε₁ near −3.5 and a small ε₂."]}, "run_times": {"this_property": ["r²SCAN single point with independent-particle optics (4 atoms, 3,456 k-points, 71 bands, k·p interpolation between the k-points, spin-polarised): 75 s on 4 vCPUs (AMD EPYC)."]}}